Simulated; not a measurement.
{"formula": "TaRh5Zn4", "space_group": "P4/mmm", "property": "relaxed structure and formation energy", "method": {"name": "r²SCAN", "program": "dft", "known_error": "On alloys and other crystals with few anions or none in our tests, it missed measured formation enthalpies by 0.05 eV per atom and volumes by 1.5% on average. Its competing phases and elements may have used any of our builds. Put on one zero, their energies agreed within 0.13 meV per atom in nine of ten, but about one magnetic run in fifty ended in another state."}, "notes": ["A learned potential took the relaxation's first steps, and DFT finished it. No distortion of lower symmetry was looked for, except any that an order of spins or orbitals brings, so the crystal may be unstable against one.", "The values with spin–orbit coupling rest on a further run, with no atom moved. All the others leave it out.", "The hull is built from a list of measured and predicted phases of these elements, in the same method. Most of those were relaxed by a learned potential and then loosely by DFT, which in a few left the potential's cell as it was.", "In our tests the cohesive energies of 22 transition metals missed by 0.4 eV per atom on average, and a compound carries its elements' errors in proportion.", "The states at the Fermi level are averaged over about 0.1 eV.", "A label such as Rh1 counts that element's sites, in the structure's order.", "The formation energy is relative to bcc Ta, fcc Rh and hcp Zn.", "Our list of phases has no other structure of this formula, so none was compared."], "structure": {"cell": {"a": 3.084, "c": 14.643}, "sites": [["Ta", "1a", 0, 0, 0], ["Rh", "1d", 0.5, 0.5, 0.5], ["Rh", "2h", 0.5, 0.5, 0.1026], ["Rh", "2h", 0.5, 0.5, 0.3022], ["Zn", "2g", 0, 0, 0.2104], ["Zn", "2g", 0, 0, 0.4027]], "relaxed_in": "r²SCAN", "before_relaxation": {"source": "a calculated one from the Alexandria database", "space_group": "P4/mmm", "cell": {"a": 3.122, "c": 14.771}, "sites": [["Ta", "1a", 0, 0, 0], ["Rh", "1d", 0.5, 0.5, 0.5], ["Rh", "2h", 0.5, 0.5, 0.1019], ["Rh", "2h", 0.5, 0.5, 0.3013], ["Zn", "2g", 0, 0, 0.2092], ["Zn", "2g", 0, 0, 0.4021]]}}, "values": {"formation_energy_eV_per_atom": -0.508, "energy_above_hull_meV_per_atom": 94, "cohesive_energy_eV_per_atom": 4.61, "band_gap_eV": 0.0, "states_at_fermi_level_per_eV_per_atom": 0.39, "unenhanced_sommerfeld_coefficient_mJ_per_K2_per_mol_of_atoms": 0.91, "density_g_per_cm3": 11.41, "volume_Å3_per_atom": 13.93, "magnetic_order": "none", "formation_energy_with_spin_orbit_eV_per_atom": -0.509, "band_gap_with_spin_orbit_eV": 0.0, "states_at_fermi_level_with_spin_orbit_per_eV_per_atom": 0.39, "dimensions_of_bonding": 3, "is_polar": false, "nearest_neighbours_Å": {"Rh–Zn": 2.56, "Ta–Rh": 2.65}, "neighbours": {"Ta": "8 Rh at 2.65 Å, 2 Zn at 3.08 Å and 4 Ta at 3.08 Å", "Rh1": "8 Zn at 2.61 Å and 6 Rh (2 at 2.90 and 4 at 3.08 Å)", "Rh2": "4 Ta at 2.65 Å, 4 Zn at 2.69 Å and 6 Rh (1 at 2.92, 1 at 3.00 and 4 at 3.08 Å)", "Rh3": "8 Zn (4 at 2.56 and 4 at 2.63 Å) and 6 Rh (1 at 2.90, 1 at 2.92 and 4 at 3.08 Å)", "Zn1": "8 Rh (4 at 2.56 and 4 at 2.69 Å), 5 Zn (1 at 2.82 and 4 at 3.08 Å) and 1 Ta at 3.08 Å", "Zn2": "8 Rh (4 at 2.61 and 4 at 2.63 Å) and 6 Zn (1 at 2.82, 1 at 2.85 and 4 at 3.08 Å)"}, "lowest_mixture_of_other_formulas": [{"formula": "TaRh6Zn5", "space_group": "Cmmm", "share_of_atoms": 0.6, "formation_energy_eV_per_atom": -0.58, "structure_is_from": "Alexandria"}, {"formula": "TaRh4Zn3", "space_group": "P4/mmm", "share_of_atoms": 0.4, "formation_energy_eV_per_atom": -0.637, "structure_is_from": "Alexandria"}], "energy_above_that_mixture_meV_per_atom": 94}, "notes_on_the_results": {"notes": ["No lower state came from starting with parallel spins."]}, "run_times": {"relaxation_and_ground_state": ["The learned potential PET-MAD, first guess at the structure, which DFT may not use (10 atoms): 12 s on 4 vCPUs (AMD EPYC).", "r²SCAN single point, 5 runs (10 atoms): from 14 s (256 k-points, light settings) to 27 s (676 k-points) on 4 vCPUs (Intel Xeon), summing to 1.8 min.", "r²SCAN relaxation (10 atoms, 288 k-points, 4 steps): 30 s on 4 vCPUs (Intel Xeon).", "r²SCAN relaxation (10 atoms, 676 k-points, 4 steps): 24 s on 16 vCPUs (Intel Xeon).", "r²SCAN single point with band energies (10 atoms, 324 k-points, bands at 169 k-points): 7 s on 16 vCPUs (AMD EPYC).", "r²SCAN single point with density of states (10 atoms, 162 k-points, 1,296-point k-mesh for the density of states): 15 s on 4 vCPUs (Intel Xeon).", "r²SCAN+SOC single point with density of states (10 atoms, 162 k-points, 1,296-point k-mesh for the density of states): 23 s on 16 vCPUs (AMD EPYC).", "Together these used 25 vCPU-minutes."]}}